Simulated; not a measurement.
{"formula": "CoVO3", "space_group": "P-1", "property": "magnetic ground state among collinear orders", "method": {"name": "r²SCAN+U (U = 2.3 eV on Co and 1 eV on V)", "program": "dft", "known_error": "On oxides and halides with a U in our tests, it told rightly whether a magnet has a net moment or is an antiferromagnet in 158 of 184, missed measured ordered moments by 0.3 μB on average, and gave an order to 10 of 11 that really have none. Its competing phases and elements may have used any of our builds. Put on one zero, their energies agreed within 0.13 meV per atom in nine of ten, but about one magnetic run in fifty ended in another state."}, "notes": ["The moments are spins alone, and a site's is that within a sphere whose radius is about 0.4 of its atom's shortest bond.", "A label such as O3 counts that element's sites, in the structure's order.", "In our tests on oxides, the gap in r²SCAN with a U missed measured ones by 0.5 eV on average, and was about as often too wide as too narrow."], "caution": "Some of these results are doubtful; see the notes after them.", "structure": {"cell": {"a": 4.921, "b": 5.04, "c": 5.415, "alpha": 62.44, "beta": 89.76, "gamma": 61.57}, "sites": [["Co", "2i", 0.1501, 0.2126, 0.4295], ["V", "2i", 0.3553, 0.7841, 0.0524], ["O", "2i", 0.0738, 0.7111, 0.2341], ["O", "2i", 0.2696, 0.6685, 0.7652], ["O", "2i", 0.4648, 0.9857, 0.2386]], "relaxed_in": "r²SCAN+U (U = 2.3 eV on Co and 1 eV on V)", "starting_structure": "a calculated one from the Materials Project"}, "values": {"magnetic_order": "antiferromagnetic", "kind_of_order_is_decided_in_this_method": true, "net_moment_μB_per_formula_unit": 0.0, "site_moments_μB": {"Co": [2.53, -2.53], "V": [0.77, -0.77], "O3": [0.06, -0.06]}, "list_of_orders": [{"order": "the ground state's order (spins opposed in all of the Co–V pairs at 2.88 Å, all of the V–V pairs at 2.90 Å, none of the Co–Co pairs at 2.93 Å, all of the V–V pairs at 2.96 Å, none at 2.98 Å, all of the Co–V pairs at 3.75 Å, half at 3.77 Å and none at 3.81 Å)", "energy_meV_per_magnetic_atom": -19.7}, {"order": "spins opposed in none of the Co–V pairs at 2.88 Å, none of the V–V pairs at 2.90 Å, none of the Co–Co pairs at 2.93 Å, none of the V–V pairs at 2.96 Å, all at 2.98 Å, all of the Co–V pairs at 3.75 Å, none at 3.77 Å and none at 3.81 Å", "energy_meV_per_magnetic_atom": -19.2}, {"order": "spins opposed in none of the Co–V pairs at 2.88 Å, all of the V–V pairs at 2.90 Å, all of the Co–Co pairs at 2.93 Å, none of the V–V pairs at 2.96 Å, all at 2.98 Å, all of the Co–V pairs at 3.75 Å, none at 3.77 Å and all at 3.81 Å", "energy_meV_per_magnetic_atom": -14.3}, {"order": "Co opposed to V (spins opposed in all of the Co–V pairs at 2.88 Å, none of the V–V pairs at 2.90 Å, none of the Co–Co pairs at 2.93 Å, none of the V–V pairs at 2.96 Å, none at 2.98 Å, all of the Co–V pairs at 3.75 Å, all at 3.77 Å and all at 3.81 Å)", "energy_meV_per_magnetic_atom": -8.1}, {"order": "parallel spins", "energy_meV_per_magnetic_atom": 0}]}, "ground_state": {"method": "r²SCAN+U", "program": "dft", "energy_above_hull_meV_per_atom": 15}, "notes_on_the_results": {"notes": ["By their coarse meshes of k-points, the list's energies can be several meV off.", "The crystal's relaxation began in space group P1 with 10 atoms in the primitive cell, and ended within 0.03 Å of the higher symmetry of space group P-1.", "Spins are opposed in all of the V–V pairs at 2.86 Å and in all of the Co–V pairs at 2.88 Å.", "This is the lowest state found from 29 collinear starts. The list's distances and energies, per Co or V atom, are from rougher runs with fewer k-points, on the structure relaxed from parallel spins. With the two compared states relaxed and with the full k-points, this state lies 24 meV per Co or V atom below parallel spins. The list leaves out further states, from −8.9 up.", "The electrons with a U may settle in several states, and this is the lowest that a search found in this cell."]}}